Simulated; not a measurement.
{"formula": "In3Ta3O6(BO3)2", "space_group": "P-62m", "property": "band gap", "method": {"name": "HSE06, without phonons or spin–orbit coupling, but for the values that name the coupling", "program": "dft", "known_error": "In our tests on 25 oxides of early transition metals to which it gave 2 to 4 eV, HSE06 missed the measured gap, mostly an edge of absorption, by 0.4 eV on average, and was usually too wide."}, "notes": ["The change that spin–orbit coupling makes to the gap is from HSE06 made self-consistent with it."], "values": {"band_gap_eV": 2.21, "gap_type": "indirect", "valence_top_at": "A", "conduction_bottom_at": "Γ", "least_direct_gap_eV": 2.44, "least_direct_gap_at": "Γ", "band_gap_with_spin_orbit_eV": 2.19, "least_direct_gap_with_spin_orbit_eV": 2.42}, "structure": {"cell": {"a": 8.85, "c": 3.94}, "sites": [["In", "3f", 0.393, 0, 0], ["Ta", "3g", 0.7522, 0, 0.5], ["B", "2d", "1/3", "2/3", 0.5], ["O", "3f", 0.7414, 0, 0], ["O", "3g", 0.1772, 0, 0.5], ["O", "6k", 0.1917, 0.6909, 0.5]], "relaxed_in": "r²SCAN", "starting_structure": "a calculated one from the Open Quantum Materials Database"}, "ground_state": {"method": "r²SCAN", "program": "dft", "energy_above_hull_meV_per_atom": 117, "band_gap_eV": 1.63, "band_gap_with_spin_orbit_eV": 1.6, "magnetic_order": "none"}, "run_times": {"this_property": ["HSE06 single point with band energies, 2 runs (20 atoms): 18 s (20 k-points, bands at 1 k-point) and 42 s (54 k-points, bands at 2 k-points) on 16 vCPUs (AMD EPYC).", "HSE06+SOC single point with band energies (20 atoms, 20 k-points, bands at 1 k-point): 58 s on 32 vCPUs (AMD EPYC).", "Together these used 47 vCPU-minutes."]}}